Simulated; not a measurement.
{"formula": "Zr5Ti7O24", "space_group": "Pc", "property": "point defect", "of": {"defect": "interstitial H"}, "method": {"name": "DD-RSH-CAM supercell at one k-point, with the atoms held where r²SCAN left them after a search in PBEsol, and corrected for its size", "program": "Our DFT code for the hybrid's energies, with VASP 6.6.1 for the search and the defect's orbitals, our DFT code for the band gap and the permittivities, and pydefect 0.10.1 for the correction", "known_error": "Hydrogen's levels were 0.13 eV from measured ones on average in eight semiconductors, though in wide gaps it came out deep where a shallow state is also seen. Those checks against measurement, and any on this hybrid's levels in the notes, took its energies from VASP, and weren't repeated with our DFT code's, which are used here."}, "notes": ["Charges from +1 to −3 were calculated, in a supercell of 144 atoms whose images lie 10.7 Å apart. There, at one mean-value k-point, away from Γ, VASP relaxed 17 defect structures with PBEsol, and then, with r²SCAN, the best at each charge that the defect held. A relaxation stops, often at its first step in the second functional, once it is predicted to gain under 4 meV more in the first or 8 meV in the second, and that gain is counted. One that runs out of steps may have up to 50 meV left. The size correction (after Kumagai and Oba) uses a static permittivity of 22 to 65 by axis.", "The study in r²SCAN has these doubts. A charge more negative than −1 would be unusual for this defect, and isn't counted. Its last electrons may be trapped on the host's atoms beside it. Whether a charge more negative than −1 is stable isn't known, since that turns on an energy that this method can't give. The hybrid ran only on its structures, so a level beside a charge of −2 isn't settled here either.", "Only its likeliest places were calculated, so a lower one may have been missed. Only the nearest neighbours are listed, so longer bonds may be left out.", "The remaining notes are on the crystal's structure and ground state.", "In a wide-gap oxide of Ti, V, Nb, Ta, Mo or W, the gap in r²SCAN is typically 0 to 15% below the measured edge of absorption, by our tests."], "caution": "Some of these results are doubtful; see the notes after them.", "values": {"host_band_gap_eV": 5.79, "stable_charges": null, "transition_levels": [{"charges": "+1/0", "above_valence_band_eV": 4.38, "below_conduction_band_eV": 1.41}]}, "structure": {"cell": {"a": 5.352, "b": 14.392, "c": 11.375, "beta": 118.16}, "sites": [["Zr", "2a", 0, 0.0793, 0], ["Zr", "2a", -0.0001, 0.2516, 0.466], ["Zr", "2a", 0.2874, 0.2568, 0.2207], ["Zr", "2a", 0.4994, 0.2549, 0.9707], ["Zr", "2a", 0.7786, 0.251, 0.7159], ["Ti", "2a", 0.2982, 0.4179, 0.6835], ["Ti", "2a", 0.3534, 0.0835, 0.7489], ["Ti", "2a", 0.4155, 0.4204, 0.4347], ["Ti", "2a", 0.4724, 0.0847, 0.4928], ["Ti", "2a", 0.8022, 0.4223, 0.1843], ["Ti", "2a", 0.8403, 0.0845, 0.2418], ["Ti", "2a", 0.9175, 0.419, 0.9337], ["O", "2a", 0.0141, 0.3302, 0.6259], ["O", "2a", 0.0565, 0.34, 0.328], ["O", "2a", 0.072, 0.0065, 0.1698], ["O", "2a", 0.0834, 0.3317, 0.8738], ["O", "2a", 0.0777, 0.0225, 0.4038], ["O", "2a", 0.1894, 0.4887, 0.5177], ["O", "2a", 0.1939, 0.1678, 0.8156], ["O", "2a", 0.198, 0.4902, 0.2686], ["O", "2a", 0.2263, 0.1692, 0.3536], ["O", "2a", 0.2847, 0.1814, 0.065], ["O", "2a", 0.3235, 0.1621, 0.6029], ["O", "2a", 0.4477, 0.3372, 0.5779], ["O", "2a", 0.5115, 0.3382, 0.1253], ["O", "2a", 0.5539, 0.3383, 0.8287], ["O", "2a", 0.5504, 0.0024, 0.6509], ["O", "2a", 0.5774, 0.0079, 0.909], ["O", "2a", 0.5922, 0.3347, 0.3775], ["O", "2a", 0.6928, 0.4904, 0.0182], ["O", "2a", 0.6956, 0.4869, 0.7674], ["O", "2a", 0.6945, 0.1738, 0.3105], ["O", "2a", 0.7139, 0.1636, 0.8478], ["O", "2a", 0.7669, 0.1699, 0.5606], ["O", "2a", 0.8276, 0.1657, 0.1039], ["O", "2a", 0.9457, 0.339, 0.0776]], "relaxed_in": "r²SCAN", "starting_structure": "a calculated one from the Materials Project"}, "ground_state": {"method": "r²SCAN", "program": "our DFT code", "energy_above_hull_meV_per_atom": 13, "magnetic_order": "none"}, "notes_on_the_results": {"notes": ["VASP then ran DD-RSH-CAM on five of the defect's structures and on the perfect cell, with the atoms held. Those are the states that were stable in r²SCAN or might become so, and the hybrid hasn't tested any other charge. The valence-band top is the perfect cell's highest level, moved by r²SCAN's step from its k-point to the true top, and the gap of 5.8 eV is DD-RSH-CAM's by our DFT code. DD-RSH-CAM's share of exact exchange falls from 100% at short range to 17% at long range, which is the inverse of the crystal's electronic permittivity, and is half way between at 0.3 Å. Where a band edge is made of d levels whose shell isn't full, DD-RSH-CAM's gap can be far too wide: by 1 to 3 eV in the monoxides from MnO to NiO (Liu et al., 2020, J. Phys.: Condens. Matter 32, 015502). In our tests it is 0.7 eV too wide in TiO₂, whose shell is empty, and in LiCoO₂, whose cobalt has no moment, it is 6.5 eV where HSE06 gives 4.2. Our DFT code then ran each of VASP's DD-RSH-CAM supercells again, with its own PAW files, starting from VASP's spins, and sought no other spin. The hybrid's energies and forces, the potentials for its size corrections and the perfect cell's levels are all our DFT code's. VASP's runs give only the shapes and heights of the defect's orbitals, which decide whether a state counts, and the atoms' shares of the spin.", "At a charge of −1 it was run only without spin, between two states that have spin. So a lower state there may have been missed, and the level that skips it isn't settled.", "As the Fermi level rises through the gap, the defect's charge seems to go from +1 to 0, then −2. (+1/0) lies 4.38 eV above the valence-band top and 1.41 eV below the conduction-band bottom. (0/−2) isn't settled, and came out 5.01 eV above the valence-band top and 0.78 eV below the conduction-band bottom. It takes more than one electron at once (negative U), and there the charge −1 lies 0.32 eV higher.", "Counting from the valence-band top, the study from r²SCAN's energies, in HSE06's gap of 4.8 eV, has (+1/−1) at 4.03 eV; (−1/−2) at 4.10 eV; (−2/−3) at 4.81 eV. That puts (+1/−1) 0.81 eV, (−1/−2) 0.74 eV and (−2/−3) 0.03 eV below HSE06's conduction-band bottom. Not all of that study's levels are settled.", "At a charge of +1, it has 1 O at 0.99 Å. At a charge of 0, with one unpaired electron and 89% of the atoms' spin on one Ti, it has 1 O at 0.99 Å. At a charge of −2, with one unpaired electron and 79% of the atoms' spin on one Ti, it has 2 Ti at 1.95 Å, 1 Zr at 2.06 Å and 4 O at 2.06 to 2.30 Å.", "At a charge of −2, DD-RSH-CAM leaves a force of 1.9 eV/Å, net of any in the perfect cell, on an atom, so that state might gain up to some tenths of an eV by relaxing."]}, "run_times": {"this_property": ["Our DFT code, r²SCAN DFPT permittivity and Born charges with their ground state (72 atoms, 20 k-points, further k-points of its own for the field's response): 2.6 min on 16 vCPUs (Intel Xeon).", "Our DFT code, RPA@r²SCAN dielectric matrix at one q-point with its ground state (72 atoms, 2 k-points, 3,222 empty bands, 100 eV screening cutoff): 8.1 min on 16 vCPUs (Intel Xeon).", "Our DFT code, DD-RSH-CAM single point (72 atoms, 8 k-points): 7.6 min on 32 vCPUs (Intel Xeon).", "Our DFT code, DD-RSH-CAM's screened stand-in single point with band energies (72 atoms, 8 k-points, bands at 3 k-points): 10 min on 32 vCPUs (Intel Xeon).", "Our DFT code, r²SCAN single point (72 atoms, 20 k-points): 83 s on 4 vCPUs (Intel Xeon 6975P-C).", "Our DFT code, HSE06 single point with band energies (72 atoms, 8 k-points, bands at 3 k-points): 11 min on 32 vCPUs (Intel Xeon).", "Our DFT code, r²SCAN single point with band energies (72 atoms, 24 k-points, bands at 4 k-points): 99 s on 4 vCPUs (AMD EPYC 9R45).", "Our DFT code, r²SCAN DFPT Γ-point phonons, permittivity and Born charges with their ground state (72 atoms, 20 k-points, further k-points of its own for the field's response): 17 min on 16 vCPUs (AMD EPYC).", "pydefect, finite-size charge corrections, 27 runs: 2 to 5 s each on 4 vCPUs, summing to 78 s.", "pydefect, finite-size charge corrections, 4 runs: 3 to 4 s each on 16 vCPUs, summing to 13 s.", "Our DFT code, DD-RSH-CAM single point of a supercell, 6 runs (1 k-point): from 3.7 min (145 atoms) to 32 min (145 atoms, spin-polarised) on 16 vCPUs (Intel Xeon), summing to 58 min.", "Its runs, timed or not, include those on the perfect crystal, and the semilocal search for the defect's structures."]}}